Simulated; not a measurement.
{"series": "Cd in place of Ga at the dislocations of GaSb", "what_changes": "the dislocation", "about": "These values are gathered from the members' own records, and the series may have further members that aren't given here. A pair of members is compared in the methods that have both. The methods disagree on it if two put it in opposite orders, each by more than any stated margin, and it's otherwise too close to tell if one is within that margin. Signs are counted likewise. A percentage is null where the mean size is within the margin. Agreement between methods doesn't show that they're right.", "quantities": [{"quantity": "the binding energy at the best place found, with the Fermi level at mid-gap unless a note says otherwise, in eV (positive for attraction)", "methods_and_checks": ["Plane-wave PAW DFT, on periodic arrays of dislocations 1 to 4 nm apart. r²SCAN relaxed the structures, and the other methods are single points. This kind of calculation missed its small check against measurements. In Si, r²SCAN binds neutral O 44% and neutral B 90% more strongly than measured, and neutral Au 53% more weakly, though measurements average over sites. A weaker check of sites, mostly against images of nitride alloys, passed with 9 of 10: in eight cases in GaN, AlN and diamond (four from one experiment) r²SCAN puts the solute on the observed side of the core, as its size alone would, and in GaN it picks the dislocation that gathers more Al, but not the one that gathers more Mg. Binding energies in other hosts, and the charge levels, are unchecked."], "members": [{"member": "90° Shockley partial (Ga core; double period)", "note": "Its charge is −1 at the core and −1 in the perfect crystal. Its record lists doubts."}, {"member": "90° Shockley partial (Sb core; double period)", "note": "Its charge is −1 at the core and −1 in the perfect crystal. In r²SCAN the clean cell would itself take up charge at that Fermi level, so the neutral line isn't the true reference there. Its record lists other doubts.", "r²SCAN": 0.6, "HSE06": 0.62, "dielectric-dependent r²SCAN hybrid": 0.62}, {"member": "30° Shockley partial (Ga core)", "note": "Its charge is −1 at the core and −1 in the perfect crystal. Its record lists doubts.", "r²SCAN": 0.18, "HSE06": 0.18, "dielectric-dependent r²SCAN hybrid": 0.18}, {"member": "30° Shockley partial (Sb core)", "note": "Its charge is −1 at the core and −1 in the perfect crystal. Its record lists doubts.", "r²SCAN": 0.42, "HSE06": 0.44, "dielectric-dependent r²SCAN hybrid": 0.43}]}]}